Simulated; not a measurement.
{"subject": "A step of wet etching: the Si–H bond of SiH(SiH₃)₂–H, attacked in water by F⁻, with 3 further water molecules", "context": "The cluster is a free molecule that stands for one site of silicon, with no lattice to hold it. The etchant is met in ammonium fluoride and buffered HF. Clusters and etchants are crossed systematically, so this needn't be a workable etch, and one step's rate isn't a film's etch rate.", "cluster_smiles": "[SiH3][SiH:1]([SiH3])[H:2]", "etchant_smiles": "[F-:3]", "numbered_atoms": "1 is the centre, 2 leaves it, and 3 or an atom like it attacks. Protons on N, O, S and halogens are free to move, so the names are of the starting forms.", "total_charge": -1, "method": {"search": "A learned potential (OrbMol-v2), with a correction for the solvent that we fitted to DFT, searched at random for the complexes, intermediates and saddles, with protons passing directly or by way of the other molecules. It kept only paths on which the named etchant breaks the named bond, though a water may bind the centre too, and which leave the cluster's other bonds whole. So an attack by another of the molecules, on another bond or on a capping group may be faster. Most of that search ran on a quicker network that we taught to copy the potential, which then refined the lowest. All structures are closed shells, so no path by way of radicals, or of the solid's own electrons and holes, was searched.", "structures_and_vibrations": "B3LYP-D4 in PySCF, in a C-PCM continuum of water with SMD's radii (but at least 2 Å for metals), then converged the lowest candidates, followed each saddle downhill to both its ends by relaxations in short steps, and gave the vibrations, by differences of its forces. Its basis is def2-SVP on H to F, and def2-TZVP on heavier atoms without the main groups' f functions, with diffuse functions on N, chalcogens and halogens. Every structure, vibration and energy here is from DFT or beyond. ", "energies": "Final energies are single points by PySCF, in the def2-TZVPD basis with density fitting, in SMD's continuum of water at 25 °C, with SMD18's radii for Br and I and at least 2 Å for each metal. Elements past Kr have def2's scalar-relativistic core potentials, and there is no other relativity, no spin–orbit coupling and no counterpoise correction. The second continuum is C-PCM, with 1.2 times the van der Waals radii (1.32 Å for H, and at least 2.4 Å for metals) and no surface tensions. The values in a vacuum are on the same structures. There most ions with two or more negative charges don't bind their last electrons, which only the basis holds in. CCSD(T) is a composite estimate of its basis limit in a vacuum, with ωB97M-V's solvation energy added: Hartree–Fock in quadruple zeta, MP2's correlation extrapolated from triple and quadruple zeta (both by PySCF), and Psi4's DLPNO-CCSD(T) less its local MP2 in triple zeta, with its normal cut-offs, but for a tight one on pairs and looser ones on triples. The bases are jun-cc-pV(n+d)Z for H, B to F and Al to Cl, cc-pwCVnZ for the d block, and aug-cc-pwCVnZ less its highest diffuse shell for the heavier p block, with core potentials from Cu on. The d block's outer cores and the heavier p block's d shells are correlated, and other cores are frozen. On 14 small reactions of ours, the local approximation was 0.014 eV (0.6% of their mean size) from canonical CCSD(T) on average, and at most 0.04 eV (3%), and bound every complex a little too weakly.", "charges_and_bond_orders": "Charges, Wiberg's bond orders (both in intrinsic atomic orbitals) and frontier levels are ωB97M-V's in SMD. Atoms are numbered by their lines in that point's own structure, and angles are in degrees.", "free_energies": "A free energy adds to each method's energy the zero-point and thermal terms of a rigid rotor and harmonic oscillator, with Grimme's free-rotor entropy for soft modes, at 1 mol/L. Each state is the lowest arrangement that was found for it, with no symmetry number or entropy of conformers, so values are for one bond. Changes of conformer and of hydrogen bonds, the moves of protons away from an intermediate's centre or within the reactants' and products' complexes, and a metal's uptake of water are all taken to be fast.", "barriers_and_rates": "The barrier is the largest rise in free energy along the path, from the separate reactants, their complex, or any intermediate that is reached before that rise's top. B3LYP-D4, with estimated thermal terms, judges which minima off the path are so reached. But where such a minimum seemed deep enough to raise the barrier, and its way in lay within about 30 kJ/mol of that top, ωB97M-V at 25 °C settles it for all methods. Every method's barrier is along the path that is lowest by ωB97M-V, which needn't be its own lowest. Rates are Eyring's, with no tunnelling or recrossing. The continuum is that of pure water at 25 °C at every temperature, which is a rough stand-in for a hot or concentrated bath, and its own entropy is counted in the energy. Bringing molecules together costs a gas's entropy here, so a barrier from the separate reactants probably grows too fast with temperature, by roughly 15 kJ/mol in 100 K, and these rates give no reliable activation energy."}, "known_errors": "These calculations missed their check against measurements, in every method. On 31 measured rates of molecules in water, ωB97M-V's barriers are 13 kJ/mol (17%) off on average, which is over a hundredfold in rate. It orders 49 of 53 clearly different pairs of molecules' rates rightly, but its differences are about as far off as the measured ones are large. Against 19 etch rates of Si, Ge and their compounds, each taken as one site's barrier, it's 27 kJ/mol (30%) off, and orders only 16 of 21 clear pairs rightly, so it doesn't predict selectivities. Its 22 activation energies are 30 kJ/mol (51%) too low on average. No molecule tested an oxidation, fluoride's attack on Si, or any bond of Si or Ge but Si–O, and nothing tested HfO₂, ZrO₂, a low-k film or any III–V compound but AlN. For Si–Si and Si–H bonds, ωB97M-V's barriers are 4 kJ/mol (5%) off on average against five etch rates of silicon, in baths with no oxidant. In our own tests, three new searches in place of the one, with an earlier and less thorough way of following them up, moved 102 barriers by 4 kJ/mol (6%) on average, 13 of them by over 10, and by at most 26. Converging and vibrating the structures again in a triple-zeta basis on every atom moved 21 smaller cases' barriers by 1.2 kJ/mol (1.4%) on average, and by at most 4. The forces leave out the grid's response. Adding it, on a finer grid, moved 34 structures' free energies by 0.3 kJ/mol on average (0.4% of a typical barrier), and by at most 3.", "separate_reactants": {"about": "The zero of every level is the cluster alone at 1 mol/L, and the etchant together with its waters at 1 mol/L, each in the continuum.", "cluster": {"centre": "Si2", "centre's_charge": 0.2, "centre's_neighbours": [{"atoms": "Si2–H7", "group": "H, which leaves", "length_ang": 1.489, "bond_order": 0.96, "charge": -0.11}, {"atoms": "Si2–Si1", "group": "SiH₃", "length_ang": 2.347, "bond_order": 1.01, "charge": 0.4, "angle_from_the_leaving_atom": 110}, {"atoms": "Si2–Si3", "group": "SiH₃", "length_ang": 2.348, "bond_order": 1.01, "charge": 0.4, "angle_from_the_leaving_atom": 110}, {"atoms": "Si2–H8", "group": "H", "length_ang": 1.489, "bond_order": 0.96, "charge": -0.11, "angle_from_the_leaving_atom": 108}], "highest_filled_eV": -9.796, "lowest_empty_eV": 1.121}, "etchant_with_its_waters": {"molecules": "F⁻ + 3 H₂O", "highest_filled_eV": -11.043, "imaginary_modes_counted_as_real_per_cm": ["44i"]}}, "mechanism": "associative: the centre takes a new group, and the bond breaks afterwards", "lowest_path_found": [{"point": "the reactants' complex", "molecules": "Si₃H₈ + F⁻ + 3 H₂O", "free_energy_at_25_C_kJ_per_mol": {"ωB97M-V": 34.9, "PBE0-D3(BJ)": 34.8, "r²SCAN-D4": 33.9, "LC-ωPBE-D3(BJ)": 35.3, "CCSD(T)": 37.1, "ωB97M-V in C-PCM": 41.8}, "energy_without_thermal_terms_by_ωB97M-V_kJ_per_mol": -21.3, "centre": "Si2", "centre's_charge": 0.19, "centre's_neighbours": [{"atoms": "Si2–H4", "group": "H, which leaves", "length_ang": 1.488, "bond_order": 0.96, "charge": -0.12}, {"atoms": "Si2–Si1", "group": "SiH₃", "length_ang": 2.347, "bond_order": 1.01, "charge": 0.4, "angle_from_the_leaving_atom": 110}, {"atoms": "Si2–Si3", "group": "SiH₃", "length_ang": 2.347, "bond_order": 1.01, "charge": 0.4, "angle_from_the_leaving_atom": 110}, {"atoms": "Si2–H12", "group": "H", "length_ang": 1.49, "bond_order": 0.96, "charge": -0.11, "angle_from_the_leaving_atom": 108}]}, {"point": "saddle 1", "what": "Between the two ends of its descents, Si2–F5 forms.", "unstable_mode_per_cm": "100i", "that_mode_mostly_changes": ["Si2–F5"], "free_energy_at_25_C_kJ_per_mol": {"ωB97M-V": 66.4, "PBE0-D3(BJ)": 71.1, "r²SCAN-D4": 68.2, "LC-ωPBE-D3(BJ)": 74.7, "CCSD(T)": 77.3, "ωB97M-V in C-PCM": 62.9}, "energy_without_thermal_terms_by_ωB97M-V_kJ_per_mol": 2.2, "centre": "Si2", "centre's_charge": 0.38, "centre's_neighbours": [{"atoms": "Si2–H4", "group": "H, which leaves", "length_ang": 1.485, "bond_order": 0.93, "charge": -0.14}, {"atoms": "Si2–Si1", "group": "SiH₃", "length_ang": 2.342, "bond_order": 0.98, "charge": 0.37, "angle_from_the_leaving_atom": 119}, {"atoms": "Si2–Si3", "group": "SiH₃", "length_ang": 2.4, "bond_order": 0.91, "charge": 0.27, "angle_from_the_leaving_atom": 98}, {"atoms": "Si2–F5", "group": "F", "length_ang": 2.178, "bond_order": 0.16, "charge": -0.73, "hydrogen_bonds_accepted": 1, "angle_from_the_leaving_atom": 82}, {"atoms": "Si2–H12", "group": "H", "length_ang": 1.486, "bond_order": 0.93, "charge": -0.14, "angle_from_the_leaving_atom": 116}]}, {"point": "intermediate 1", "what": "an adduct", "molecules": "Si₃H₈F⁻ + 3 H₂O", "free_energy_at_25_C_kJ_per_mol": {"ωB97M-V": 53.7, "PBE0-D3(BJ)": 57.8, "r²SCAN-D4": 55.8, "LC-ωPBE-D3(BJ)": 63.3, "CCSD(T)": 63.6, "ωB97M-V in C-PCM": 51.1}, "energy_without_thermal_terms_by_ωB97M-V_kJ_per_mol": -8.1, "centre": "Si2", "centre's_charge": 0.41, "centre's_neighbours": [{"atoms": "Si2–H4", "group": "H, which leaves", "length_ang": 1.493, "bond_order": 0.92, "charge": -0.16}, {"atoms": "Si2–Si1", "group": "SiH₃", "length_ang": 2.343, "bond_order": 0.98, "charge": 0.35, "angle_from_the_leaving_atom": 121}, {"atoms": "Si2–Si3", "group": "SiH₃", "length_ang": 2.343, "bond_order": 0.98, "charge": 0.36, "angle_from_the_leaving_atom": 121}, {"atoms": "Si2–F5", "group": "F", "length_ang": 1.92, "bond_order": 0.26, "charge": -0.69, "hydrogen_bonds_accepted": 1, "angle_from_the_leaving_atom": 86}, {"atoms": "Si2–H12", "group": "H", "length_ang": 1.571, "bond_order": 0.77, "charge": -0.28, "angle_from_the_leaving_atom": 93}]}, {"point": "saddle 2", "what": "Between the two ends of its descents, Si2–H4 breaks and H20 moves from O8 to H4.", "unstable_mode_per_cm": "303i", "that_mode_mostly_changes": ["O8–H20", "Si2–H4"], "free_energy_at_25_C_kJ_per_mol": {"ωB97M-V": 117.4, "PBE0-D3(BJ)": 110.9, "r²SCAN-D4": 100.6, "LC-ωPBE-D3(BJ)": 121.9, "CCSD(T)": 127.8, "ωB97M-V in C-PCM": 114.9}, "energy_without_thermal_terms_by_ωB97M-V_kJ_per_mol": 64.3, "centre": "Si2", "centre's_charge": 0.67, "centre's_neighbours": [{"atoms": "Si2–H4", "group": "H₂, which leaves", "length_ang": 2.118, "bond_order": 0.15, "charge": -0.22}, {"atoms": "Si2–Si1", "group": "SiH₃", "length_ang": 2.347, "bond_order": 0.97, "charge": 0.36, "angle_from_the_leaving_atom": 77}, {"atoms": "Si2–Si3", "group": "SiH₃", "length_ang": 2.346, "bond_order": 0.97, "charge": 0.37, "angle_from_the_leaving_atom": 72}, {"atoms": "Si2–F5", "group": "F", "length_ang": 1.68, "bond_order": 0.52, "charge": -0.63, "hydrogen_bonds_accepted": 0, "angle_from_the_leaving_atom": 177}, {"atoms": "Si2–H12", "group": "H", "length_ang": 1.483, "bond_order": 0.92, "charge": -0.15, "angle_from_the_leaving_atom": 81}], "other_changing_bonds": [{"atoms": "H4–H20", "length_ang": 0.904, "bond_order": 0.62}, {"atoms": "O8–H20", "length_ang": 1.441, "bond_order": 0.26}]}, {"point": "the products' complex", "molecules": "Si₃H₈OF⁻ + H₂ + 2 H₂O", "free_energy_at_25_C_kJ_per_mol": {"ωB97M-V": -8.8, "PBE0-D3(BJ)": 7.3, "r²SCAN-D4": -5.5, "LC-ωPBE-D3(BJ)": 1.3, "CCSD(T)": 0.3, "ωB97M-V in C-PCM": -16.6}, "energy_without_thermal_terms_by_ωB97M-V_kJ_per_mol": -48.1, "centre": "Si2", "centre's_charge": 0.78, "centre's_neighbours": [{"atoms": "Si2–H4", "group": "H₂, which leaves", "length_ang": 3.752, "bond_order": 0, "charge": 0.0}, {"atoms": "Si2–Si1", "group": "SiH₃", "length_ang": 2.356, "bond_order": 0.94, "charge": 0.32}, {"atoms": "Si2–Si3", "group": "SiH₃", "length_ang": 2.356, "bond_order": 0.94, "charge": 0.32}, {"atoms": "Si2–F5", "group": "F", "length_ang": 1.829, "bond_order": 0.37, "charge": -0.7, "hydrogen_bonds_accepted": 0}, {"atoms": "Si2–O6", "group": "OH", "length_ang": 1.845, "bond_order": 0.48, "charge": -0.87, "hydrogen_bonds_accepted": 2}, {"atoms": "Si2–H12", "group": "H", "length_ang": 1.489, "bond_order": 0.9, "charge": -0.18}], "imaginary_modes_counted_as_real_per_cm": ["69i"]}], "barrier": {"at_25_C_kJ_per_mol": {"ωB97M-V": 117.4, "PBE0-D3(BJ)": 110.9, "r²SCAN-D4": 100.6, "LC-ωPBE-D3(BJ)": 121.9, "CCSD(T)": 127.8, "ωB97M-V in C-PCM": 114.9}, "range_over_the_methods_kJ_per_mol": 27.2, "that_range_as_percent_of_ωB97M-V's_barrier": 23, "by_ωB97M-V_it_runs": "from the separate reactants to saddle 2", "its_parts_by_ωB97M-V_kJ_per_mol": {"energy_in_a_vacuum": 5.8, "the_continuum": 58.6, "zero_point_energy": 0.9, "thermal_enthalpy": -1.3, "minus_T_times_entropy": 53.5}, "the_same_rise_by_the_structures'_B3LYP-D4_kJ_per_mol": 125.7}, "rates": [{"celsius": 25, "barrier_by_ωB97M-V_kJ_per_mol": 117.4, "log10_of_the_rate_per_second_with_1_mol_per_L_of_etchant": {"ωB97M-V": -7.8, "PBE0-D3(BJ)": -6.6, "r²SCAN-D4": -4.8, "LC-ωPBE-D3(BJ)": -8.6, "CCSD(T)": -9.6, "ωB97M-V in C-PCM": -7.3}, "log10_of_the_dilute_rate_constant_from_the_separate_reactants_by_ωB97M-V_L_per_mol_s": -7.8}, {"celsius": 80, "barrier_by_ωB97M-V_kJ_per_mol": 127.2, "log10_of_the_rate_per_second_with_1_mol_per_L_of_etchant": {"ωB97M-V": -5.9, "PBE0-D3(BJ)": -5.0, "r²SCAN-D4": -3.4, "LC-ωPBE-D3(BJ)": -6.6, "CCSD(T)": -7.5, "ωB97M-V in C-PCM": -5.6}}], "net_reaction": {"about": "That bond's reaction with the neutral reagent, between separate molecules in the continuum with no explicit water, each at 1 mol/L but for water, which is pure. Against eight measured equilibria, ωB97M-V's net reactions are 28 kJ/mol (109%) too favourable for the four in which HF replaces a borate's OH, and 6 (47%) off on average for the rest. Against the NBS tables (Wagman et al., J. Phys. Chem. Ref. Data 11, Suppl. 2, 1982), ωB97M-V in SMD hydrates a lone HF 14 kJ/mol (43%) too weakly, and a water 4 kJ/mol (16%) too strongly, which by itself makes the side with HF too high.", "smiles": "F + [SiH3][SiH2][SiH3] >> F[SiH]([SiH3])[SiH3] + [H][H]", "free_energy_at_25_C_kJ_per_mol": {"ωB97M-V": -73.3, "PBE0-D3(BJ)": -63.7, "r²SCAN-D4": -78.0, "LC-ωPBE-D3(BJ)": -67.9, "CCSD(T)": -70.8, "ωB97M-V in C-PCM": -77.9}, "energy_without_thermal_terms_by_ωB97M-V_kJ_per_mol": -69.1}, "other_saddles_or_held_points": {"about": "These are the structures' own B3LYP-D4 energies, with no thermal terms, above the reactants' complex. None is on the paths above.", "list": [{"between": ["the reactants' complex", "the products' complex"], "is_a_saddle": true, "energy_kJ_per_mol": 129.0, "changing_bonds_ang": ["Si–H 2.50", "H–H 1.06", "O–H 1.19"]}]}, "starts_in_the_search": 9690, "series": ["Si–H, with H or SiH₃ on the centre, in which what changes is the number of SiH₃ groups on the centre", "MH–H with two M′H₃ groups, in which what changes is the elements M and M′", "SiH(SiH₃)₂–H with each etchant"], "structures_ang": {"the separate cluster": ["Si 0.111 -1.782 0.814", "Si -0.860 0.305 0.353", "Si 0.521 1.559 -1.073", "H 0.327 -2.533 -0.451", "H 1.427 -1.596 1.481", "H -0.759 -2.597 1.703", "H -2.189 0.105 -0.289", "H -1.071 1.049 1.626", "H -0.070 2.893 -1.359", "H 0.709 0.839 -2.360", "H 1.854 1.757 -0.445"], "the reactants' complex": ["Si 1.152 1.908 -1.134", "Si 1.381 -0.427 -1.085", "Si 1.912 -1.172 1.077", "H 0.134 -1.079 -1.568", "F -2.245 0.005 0.617", "O -1.268 1.456 2.517", "O -2.389 0.785 -1.846", "O -1.588 -2.499 0.619", "H 0.129 2.362 -0.160", "H 2.453 2.534 -0.773", "H 0.768 2.382 -2.490", "H 2.484 -0.821 -2.008", "H 1.937 -2.656 1.148", "H 0.933 -0.662 2.070", "H 3.259 -0.663 1.450", "H -0.354 1.156 2.631", "H -1.628 0.889 1.776", "H -1.799 0.195 -2.336", "H -2.319 0.481 -0.897", "H -1.830 -1.530 0.607", "H -1.121 -2.644 -0.216"], "saddle 1": ["Si -0.685 -0.778 -1.737", "Si -0.509 1.283 -0.640", "Si 1.673 1.980 -1.358", "H -0.265 1.311 0.824", "F -2.478 0.616 0.007", "O 0.347 -1.179 2.608", "O 2.182 -1.487 0.566", "O -2.286 -1.050 1.927", "H -0.943 -1.903 -0.800", "H -1.806 -0.744 -2.719", "H 0.541 -1.132 -2.512", "H -1.300 2.417 -1.186", "H 1.833 2.038 -2.846", "H 2.753 1.042 -0.902", "H 2.113 3.325 -0.865", "H -0.610 -1.125 2.347", "H 0.516 -0.358 3.094", "H 1.506 -1.321 1.265", "H 2.374 -0.616 0.187", "H -2.383 -0.409 1.156", "H -2.573 -1.908 1.582"], "intermediate 1": ["Si 1.012 -2.001 0.228", "Si -1.046 -1.378 1.159", "Si -2.310 0.270 0.074", "H -1.526 -1.991 2.433", "F -0.199 -0.071 2.281", "O 2.194 1.459 -1.030", "O 0.954 2.075 1.319", "O 0.346 0.866 -2.990", "H 2.213 -1.202 0.613", "H 0.923 -1.952 -1.261", "H 1.328 -3.420 0.573", "H -1.750 -2.462 0.266", "H -3.772 0.033 0.271", "H -2.084 0.165 -1.401", "H -2.060 1.694 0.439", "H 2.751 0.691 -0.833", "H 1.744 1.670 -0.172", "H 0.237 2.704 1.149", "H 0.504 1.268 1.685", "H 0.987 1.052 -2.262", "H -0.445 0.531 -2.540"], "saddle 2": ["Si -1.941 0.421 0.441", "Si -0.173 -0.377 1.763", "Si 1.347 1.252 2.496", "H 0.819 0.400 0.060", "F -0.914 -0.935 3.163", "O -0.511 1.244 -3.319", "O -0.102 -3.020 -1.506", "O 0.866 -0.623 -2.050", "H -3.233 0.370 1.182", "H -2.094 -0.385 -0.797", "H -1.692 1.835 0.053", "H 0.457 -1.624 1.265", "H 1.043 2.558 1.854", "H 1.278 1.445 3.973", "H 2.744 0.873 2.155", "H -0.791 1.849 -2.617", "H 0.032 0.540 -2.845", "H -0.080 -3.075 -0.539", "H 0.291 -2.115 -1.714", "H 0.844 -0.012 -0.744", "H 1.809 -0.621 -2.274"], "the products' complex": ["Si -0.429 -2.122 -1.232", "Si -1.000 -0.084 -0.197", "Si -0.670 1.929 -1.376", "H 2.249 0.347 -2.024", "F -2.598 -0.205 -1.079", "O 0.544 0.046 0.804", "O 0.448 2.170 2.485", "O 0.806 -1.971 2.584", "H 0.939 -2.627 -0.912", "H -1.380 -3.210 -0.854", "H -0.503 -2.013 -2.719", "H -1.754 -0.084 1.087", "H 0.651 2.584 -1.145", "H -0.788 1.720 -2.849", "H -1.710 2.942 -1.022", "H 2.378 -0.375 -1.820", "H 1.357 0.092 0.277", "H -0.489 2.243 2.719", "H 0.490 1.391 1.870", "H 0.737 -1.561 3.459", "H 0.722 -1.215 1.944"]}, "run_times": ["search by a learned potential (OrbMol-v2) plus a model of solvation, 4 runs (10 to 21 atoms): 21 to 1,428 s each on 16 vCPUs (AMD EPYC, Intel Xeon).", "convergence of saddles, with the descents to their ends, by B3LYP-D4 in C-PCM water, in PySCF, 3 runs (21 atoms): 451 to 877 s each on 8 vCPUs (AMD EPYC, Intel Xeon).", "relaxation of the lowest candidates by B3LYP-D4 in C-PCM water, in PySCF, 3 runs (21 atoms): 248 to 409 s each on 8 vCPUs (AMD EPYC, Intel Xeon).", "vibrations by B3LYP-D4 in C-PCM water, in PySCF, 5 runs (21 atoms): 279 to 427 s each on 16 vCPUs (AMD EPYC).", "relaxation of the lowest candidates by B3LYP-D4 in C-PCM water, in PySCF, 5 runs (2 to 11 atoms): 12 to 149 s each on 4 vCPUs (AMD EPYC, Intel Xeon).", "vibrations by B3LYP-D4 in C-PCM water, in PySCF, 5 runs (2 to 11 atoms): 4 to 182 s each on 4 vCPUs (AMD EPYC, Intel Xeon).", "search by a learned potential (OrbMol-v2) plus a model of solvation, 2 runs (2 atoms): 11 to 13 s each on 4 vCPUs (AMD EPYC).", "def2-TZVPD single points in PySCF, in four functionals in SMD water, and in ωB97M-V also in C-PCM and a vacuum, 10 runs (2 to 21 atoms): 5 to 416 s each on 4 vCPUs (AMD EPYC, Intel Xeon)."]}